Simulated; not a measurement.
{"formula": "BaCa5Te6", "space_group": "C2/m", "property": "point defect", "of": {"defect": "I on Te's site", "site": ["Te", "8j", 0.2391, 0.3257, 0.7414]}, "method": {"name": "HSE06 supercell at one k-point, with the atoms held where r²SCAN+rVV10 left them after a search in PBEsol, and corrected for its size", "program": "VASP 6.6.1, with our DFT code for the band gap and the permittivities, and pydefect 0.10.1 for the correction"}, "notes": ["Charges from +1 to −1 were calculated, in a supercell of 48 atoms whose images lie 12.1 Å apart. There, at one mean-value k-point, away from Γ, VASP relaxed eleven defect structures with PBEsol, and then, with r²SCAN+rVV10, the best at each charge that the defect held. A relaxation stops, often at its first step in the second functional, once it is predicted to gain under 4 meV more in the first or 8 meV in the second, and that gain is counted. One that runs out of steps may have up to 50 meV left. The size correction (after Kumagai and Oba) uses a static permittivity of 11.7 to 12.0 by axis. Of two sites it is on the one that is lowest at a charge of +1, by 0.09 eV in PBEsol. Its other charges were started only there, and on another site its levels may differ.", "Only the nearest neighbours are listed, so longer bonds may be left out.", "A shallow level's depth isn't the hybrid's own, since the model takes its mass and permittivity from the study in r²SCAN.", "The remaining notes are on the crystal's structure and ground state.", "The gap in r²SCAN+rVV10 is typically 20 to 30% too narrow, by our tests.", "With spin–orbit coupling a gap in r²SCAN+rVV10 is usually too narrow, so it needn't be nearer the real one than the gap without."], "caution": "Some of these results are doubtful; see the notes after them.", "structure": {"cell": {"a": 7.926, "b": 13.724, "c": 7.918, "beta": 109.57}, "sites": [["Ba", "2a", 0, 0, 0], ["Ca", "2d", 0, 0.5, 0.5], ["Ca", "4g", 0, 0.3323, 0], ["Ca", "4h", 0, 0.1632, 0.5], ["Te", "4i", 0.2622, 0, 0.7416], ["Te", "8j", 0.2391, 0.3257, 0.7414]], "relaxed_in": "r²SCAN+rVV10", "starting_structure": "a calculated one from the Alexandria database"}, "values": {"host_band_gap_eV": 2.26, "stable_charges": [1, 0], "further_charges_may_be_stable": true, "transition_levels": [{"charges": "+1/0", "above_valence_band_eV": 2.22, "below_conduction_band_eV": 0.04, "kind": "shallow donor"}]}, "ground_state": {"method": "r²SCAN+rVV10", "program": "our DFT code", "energy_above_hull_meV_per_atom": 25, "magnetic_order": "none"}, "notes_on_the_results": {"notes": ["VASP then ran HSE06 on two of the defect's structures and on the perfect cell, with the atoms held. Those are the states that were stable in r²SCAN or might become so, and the hybrid hasn't tested any other charge. The valence-band top is the perfect cell's highest level, moved by r²SCAN's step from its k-point to the true top, and the gap of 2.3 eV is HSE06's by our DFT code. These values leave out spin–orbit coupling, which narrows the ground state's gap by 0.26 eV.", "As the Fermi level rises through the gap, the defect's charge goes from +1 to 0. (+1/0) is shallow: no deeper state of its electron was found, and a hydrogen-like model with a calculated band mass of 0.37 free-electron masses binds it by roughly 0.036 eV. No negative state was found to be stable in the gap.", "Counting from the valence-band top, the study from r²SCAN+rVV10's energies, in the same gap, has (+1/0) shallow, about 0.036 eV from the conduction-band bottom by a hydrogen-like model.", "At a charge of +1, it has 5 Ca at 3.23 to 3.43 Å and 1 Ba at 3.47 Å, where Te had 5 Ca at 3.13 to 3.26 Å and 1 Ba at 3.37 Å.", "In HSE06 some of the charge is in a band at a charge of 0, so that state is left out.", "At a charge of −1 the extra electrons spread widely from each of the search's usual starting structures that settled in PBEsol, whose conduction band lies too low. So four distorted starting structures were relaxed again at a k-point where that band lies 0.35 eV higher. None gave a settled structure with those electrons localised in the gap. A DX centre isn't ruled out.", "These further numbers aren't settled. A state at a charge of 0 isn't counted, since some of the charge is in a band. If it is counted, then by HSE06's own states, at +1 and 0, (+1/0) lies 0.16 eV inside the conduction band. The energy of so spread an electron depends on the cell. At its one k-point, the perfect crystal's lowest empty level lies 0.39 eV above the conduction-band bottom, and the electron gains up to 0.08 eV by exchange with itself."], "on_the_method": {"known_error": "Twenty donors' levels were 0.13 eV from measured ones on average, but the eight deeper than 0.1 eV were 0.3 off and the worst 1.2."}}, "run_times": {"this_property": ["Our DFT code, r²SCAN single point, 2 runs (12 atoms): 14 s (3×3×3 k-mesh) and 36 s (96 k-points) on 4 vCPUs (AMD EPYC).", "Our DFT code, r²SCAN single point with band energies, 2 runs (12 atoms, 3×3×3 k-mesh): 14 s (bands at 52 k-points) and 16 s (bands at 80 k-points) on 16 vCPUs (AMD EPYC).", "Our DFT code, r²SCAN single point with band energies (12 atoms, 3×3×3 k-mesh, bands at 26 k-points): 26 s on 4 vCPUs (AMD EPYC).", "Our DFT code, HSE06 single point with band energies, 2 runs (12 atoms, 3×3×3 k-mesh): 2.3 min (bands at 1 k-point) and 3.0 min (bands at 3 k-points) on 16 vCPUs (Intel Xeon).", "Our DFT code, r²SCAN single point with band energies (12 atoms, 60 k-points, bands at 4 k-points): 8 s on 4 vCPUs (AMD EPYC).", "Our DFT code, r²SCAN DFPT Γ-point phonons, permittivity and Born charges with their ground state (12 atoms, 36 k-points, further k-points of its own for the field's response): 2.3 min on 16 vCPUs (Intel Xeon).", "pydefect, finite-size charge corrections, 11 runs: 1 to 3 s each on 4 vCPUs (AMD EPYC), summing to 19 s.", "Its runs, timed or not, include those on the perfect crystal, and the semilocal search for the defect's structures."]}}